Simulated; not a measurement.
{"formula": "NdAlO3", "space_group": "R-3c", "property": "Seebeck coefficient against doping and temperature", "of": {"carriers": "holes"}, "method": {"name": "Boltzmann equation at a constant relaxation time, on HSE06's bands without spin–orbit coupling, as our own script fitted them to its levels and r²SCAN's", "program": "Our DFT code and BoltzTraP2 26.3.1", "known_error": "In our only tests with gaps over 1 eV in r²SCAN, on three oxides and TiCoSb, whose gaps reach 2.2 eV, it fell short of all 14 measured coefficients, typically by a third. Those tests were with spin–orbit coupling."}, "notes": ["BoltzTraP2 interpolated the bands from 232 k-points that symmetry leaves distinct, and misses further points near the edges by about 2 meV.", "Each mass is that of one parabolic band with as many holes and the same conductivity or Seebeck coefficient.", "The values without an axis are for grains of all orientations side by side.", "While one sign of carrier conducts, the coefficient depends on how the relaxation time changes with energy, and not on its length. The second set of values has scattering in proportion to the density of states, which in doped crystals missed measurements by more, nearly always falling short, and sometimes had the wrong sign.", "Doping only moves the Fermi level in the static crystal's bands, which is crude at 10²¹ per cm³. Phonon drag and polarons are left out, and whether the crystal can be so doped or so heated isn't calculated.", "The remaining notes are on the crystal's structure and ground state.", "Nd is calculated as trivalent, with its 4f electrons held in the core, so their moment and levels are left out. Its PAW file is pslibrary's, regenerated with an added f projector that was set by agreement with VASP.", "The gap in r²SCAN is usually too narrow, but the 4f levels that are left out, above all Pr's and Tb's, can really lie inside a wide gap, and make the real one narrower still."], "caution": "Some of these results are doubtful; see the notes after them.", "values": {"net_doping_per_cm3": [1e+18, 1e+19, 1e+20, 1e+21], "seebeck_coefficient_microvolt_per_K": {"300 K": [704, 506, 311, 138], "600 K": [802, 604, 407, 217], "900 K": [859, 661, 463, 269]}, "seebeck_coefficient_with_scattering_by_density_of_states_microvolt_per_K": {"300 K": [641, 443, 249, 80], "600 K": [732, 534, 337, 149], "900 K": [794, 596, 398, 207]}, "seebeck_coefficient_by_axis_microvolt_per_K": {"a": {"300 K": [698, 500, 304, 130], "600 K": [792, 594, 396, 207], "900 K": [848, 650, 452, 258]}, "c": {"300 K": [716, 518, 323, 150], "600 K": [819, 621, 424, 233], "900 K": [875, 677, 479, 284]}}, "conductivity_over_relaxation_time_1e18_per_ohm_m_s": {"300 K": [0.016, 0.16, 1.6, 15], "600 K": [0.013, 0.13, 1.3, 13], "900 K": [0.011, 0.11, 1.1, 10]}, "conductivity_over_relaxation_time_by_axis_1e18_per_ohm_m_s": {"a": {"300 K": [0.016, 0.16, 1.6, 15], "600 K": [0.012, 0.12, 1.2, 11], "900 K": [0.0096, 0.096, 0.95, 9.0]}, "c": {"300 K": [0.016, 0.16, 1.6, 17], "600 K": [0.015, 0.15, 1.5, 15], "900 K": [0.013, 0.14, 1.3, 13]}}, "fermi_level_below_the_valence_band_top_eV": {"300 K": [-0.15, -0.09, -0.02, 0.06], "600 K": [-0.36, -0.24, -0.12, 0.02], "900 K": [-0.59, -0.41, -0.23, -0.05]}, "conductivity_mass_in_electron_masses": {"300 K": [1.7, 1.7, 1.8, 1.8], "600 K": [2.1, 2.1, 2.1, 2.2], "900 K": [2.6, 2.6, 2.6, 2.7]}, "seebeck_mass_in_electron_masses": {"300 K": [5.1, 5.1, 5.2, 5.4], "600 K": [5.5, 5.5, 5.5, 5.6], "900 K": [5.7, 5.7, 5.7, 5.7]}, "highest_power_factor_over_relaxation_time_1e10_W_per_m_K2_s": {"300 K": 29, "600 K": 59, "900 K": 75}, "doping_at_that_power_factor_per_cm3": {"300 K": 1e+21, "600 K": 1e+21, "900 K": 1e+21}, "seebeck_coefficient_at_that_power_factor_microvolt_per_K": {"300 K": 138, "600 K": 217, "900 K": 269}, "gap_of_these_bands_eV": 5.74}, "structure": {"cell": {"a": 5.335, "c": 12.914}, "sites": [["Nd", "6a", 0, 0, 0.25], ["Al", "6b", 0, 0, 0], ["O", "18e", 0.4514, 0, 0.25]], "relaxed_in": "r²SCAN", "starting_structure": "a calculated one from the Materials Project"}, "ground_state": {"method": "r²SCAN", "program": "our DFT code", "energy_above_hull_meV_per_atom": 0, "magnetic_order_without_4f_moments": "none"}, "notes_on_the_results": {"notes": ["The bands are r²SCAN's, corrected by a fit to HSE06's own levels at 61 k-points. Near the edges the fit misses a point that is left out of it by about 2 meV, on average.", "The bands have a gap of 5.74 eV, against a gap of 4.76 eV in r²SCAN. The 4f electrons of Nd are held in the core. That leaves out their moments, which would scatter the carriers, and their levels, which may lie in the gap and trap them.", "Within 0.3 eV of their top, the valence bands have maxima at the zone-boundary point k = (0, 0.5, 1) (3 valleys), at Γ (one valley, 0.05 eV lower) and at Γ (one valley, 0.25 eV lower). Here k is in the reciprocal axes of the conventional cell. Valleys with a barrier of under 15 meV between them count as one.", "These bands leave out spin–orbit coupling, which our DFT code can't give with the PAW files that we made to hold 4f in the core. It would change the coefficient wherever it splits or moves a band's edge. In VASP's r²SCAN, the bands have a gap of 4.73 eV with it, and a gap of 4.76 eV without.", "The highest power factor is sought among the dopings of 10¹⁷ to 10²¹ per cm³ that give the coefficient the carriers' own sign, and leave the Fermi level within 0.5 eV of the gap. At 300, 600 and 900 K it is still rising at one of those limits."]}, "run_times": {"this_property": ["Our DFT code, r²SCAN single point with band energies, 5 runs (10 atoms, 108 k-points): from 5 s (bands at 13 k-points) to 15 s (bands at 170 k-points) on 4 vCPUs (AMD EPYC), summing to 42 s.", "Gaussian-process model of a hybrid's correction to the bands, 3 runs: 1 to 2 s each on 4 vCPUs (AMD EPYC), summing to 5 s.", "Our DFT code, HSE06 single point with band energies, 2 runs (10 atoms, 4×4×4 k-mesh, light settings): 70 s (bands at 20 k-points) and 2.2 min (bands at 28 k-points) on 16 vCPUs (AMD EPYC).", "BoltzTraP2, band interpolation and Boltzmann transport (10 atoms, 11 bands, 232 irreducible k-points): 13 s on 4 vCPUs (AMD EPYC).", "BoltzTraP2, band interpolation and search for valleys (10 atoms, 11 bands, 232 irreducible k-points): 5 s on 4 vCPUs (AMD EPYC).", "Together these used 58 vCPU-minutes."]}}